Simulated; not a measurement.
{"formula": "CsRbAt2O6", "space_group": "Pm", "property": "electric field gradients and quadrupole couplings", "method": {"name": "r²SCAN", "program": "dft", "known_error": "In our tests on 74 crystals, 83 quadrupole couplings of various elements lay typically 10% from the measured ones, and within 25% four times in five, though small ones can be far off."}, "notes": ["The gradients are for atoms at rest. Vzz is the tensor's principal value of largest size. A coupling is the size of eQVzz/h, for the isotope's tabulated quadrupole moment Q (Stone, IAEA, INDC(NDS)-0833, 2021). A site's number counts its element's sites in the structure's order.", "Spin–orbit coupling is left out, which can move the gradients at and beside At. In our tests it moved some heavy elements' by next to nothing, and Bi's in Bi₂Se₃ by over half.", "We haven't compared a gradient at At1 and At2 with measurement, so the known error doesn't cover it.", "The remaining notes are on the crystal's structure and ground state.", "Nearly all the compounds of At from which the hull is built are copies of like elements' compounds, so a missing competing phase is likelier than usual.", "Spin–orbit coupling, left out unless a result names it, is strong in At. In our r²SCAN tests it raised four astatides' formation energies by 0.2 eV per At atom, lowered KAtF₄'s by as much, and narrowed the astatides' gaps by up to 0.9 eV.", "The gap in r²SCAN is typically 20 to 30% too narrow, by our tests.", "With spin–orbit coupling a gap in r²SCAN is usually too narrow, so it needn't be nearer the real one than the gap without."], "caution": "Some of these results are doubtful; see the notes after them.", "values": {"sites": {"Cs": {"Vzz_1e21_V_per_m2": 1.79, "asymmetry": 0.01, "isotope": "133Cs", "quadrupole_coupling_size_MHz": 0.149, "highest_NQR_line_MHz": 0.032}, "Rb": {"Vzz_1e21_V_per_m2": -0.83, "asymmetry": 1.0, "isotope": "87Rb", "quadrupole_coupling_size_MHz": 2.69, "highest_NQR_line_MHz": 1.55}, "At1": {"Vzz_1e21_V_per_m2": -69.3, "asymmetry": 0.01}, "At2": {"Vzz_1e21_V_per_m2": -67.3, "asymmetry": 0.07}, "O1": {"Vzz_1e21_V_per_m2": 13.7, "asymmetry": 0.06, "isotope": "17O", "quadrupole_coupling_size_MHz": 8.5, "highest_NQR_line_MHz": 2.55}, "O2": {"Vzz_1e21_V_per_m2": 13.7, "asymmetry": 0.0, "isotope": "17O", "quadrupole_coupling_size_MHz": 8.46, "highest_NQR_line_MHz": 2.54}, "O3": {"Vzz_1e21_V_per_m2": 14.0, "asymmetry": 0.03, "isotope": "17O", "quadrupole_coupling_size_MHz": 8.64, "highest_NQR_line_MHz": 2.59}, "O4": {"Vzz_1e21_V_per_m2": 14.0, "asymmetry": 0.03, "isotope": "17O", "quadrupole_coupling_size_MHz": 8.66, "highest_NQR_line_MHz": 2.6}}}, "structure": {"cell": {"a": 4.498, "b": 6.427, "c": 6.428, "beta": 90.2}, "sites": [["Cs", "1a", 0, 0, 0], ["Rb", "1b", -0.0016, 0.5, 0.5039], ["At", "1a", 0.5155, 0, 0.5132], ["At", "1b", 0.4831, 0.5, 0.0158], ["O", "1a", 0.9482, 0, 0.4903], ["O", "1b", 0.0508, 0.5, 0.988], ["O", "2c", 0.4948, 0.2286, 0.7118], ["O", "2c", 0.5034, 0.277, 0.2197]], "relaxed_in": "r²SCAN", "starting_structure": "a guess, made by putting other elements into another crystal's structure, with its cell estimated from like compounds, by learned potentials and a fit to DFT's volumes"}, "ground_state": {"method": "r²SCAN", "program": "dft", "energy_above_hull_meV_per_atom": 4, "magnetic_order": "none"}, "notes_on_the_results": {"notes": ["Where the asymmetry is near 1, Vzz's sign and axis say little."]}, "run_times": {"this_property": ["r²SCAN single point with electric field gradients (10 atoms, 192 k-points): 41 s on 4 vCPUs (Intel Xeon)."]}}